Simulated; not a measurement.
{"formula": "MgCr2Te4", "space_group": "Fd-3m", "property": "refractive index and optical absorption", "method": {"name": "r²SCAN+rVV10 by independent particles, moved to HSE06's gap, without excitons, local fields, phonons or spin–orbit coupling", "program": "dft", "known_error": "In our test on PbTe, whose gap spin–orbit coupling nearly closes, this method falsely made it a solar cell of 28% efficiency."}, "notes": ["In a magnet one shift for all transitions is crude, and those within an ion's own shell, which colour many such crystals, are missing. If p, d or f levels of Te form a band edge, spin–orbit coupling mixes them, which can brighten a weak or forbidden transition, though not one that parity forbids.", "Spin–orbit coupling, which is left out, narrows the band gap by an estimated 0.30 eV, and may move the onsets by as much. A solar cell's efficiency could be far from this one.", "HSE06 can open a false gap in a magnetic chalcogenide, pnictide or intermetallic compound of V, Cr, Fe, Co or Ni that is really a metal, or make a real gap far too wide: in one of our tests three times the measured one.", "The onsets share the error of HSE06's gap. In our tests on 44 magnetic insulators of 3d metals, HSE06 missed the measured gap, mostly an edge of absorption, by 0.7 eV on average, and was usually too wide.", "Coordinates of k are in the reciprocal axes of the conventional cell.", "The remaining notes are on the crystal's structure and ground state.", "Without a U, the gap in r²SCAN+rVV10 of a compound with moments on an open d shell can be several times too narrow.", "With spin–orbit coupling a gap in r²SCAN+rVV10 is usually too narrow, so it needn't be nearer the real one than the gap without.", "r²SCAN+rVV10 can choose the wrong magnetic order, or give one to a crystal that really has none."], "caution": "Some of these results are doubtful; see the notes after them.", "structure": {"origin_choice": 2, "cell": {"a": 11.572}, "sites": [["Mg", "8a", 0.125, 0.125, 0.125], ["Cr", "16d", 0.5, 0.5, 0.5], ["Te", "32e", 0.2626, 0.2626, 0.2626]], "relaxed_in": "r²SCAN+rVV10", "starting_structure": "a calculated one, made by putting other elements into a structure from the Materials Project or the Crystallography Open Database and relaxing it with the learned potential PET-OMat"}, "values": {"refractive_index_at_long_wavelengths": 3.22, "electronic_permittivity": 10.4, "refractive_index_at_589_nm": 4.03, "abbe_number": null, "onset_of_direct_absorption_at_1_per_μm_eV": 1.41, "onset_above_band_gap_eV": 0.79, "onset_of_direct_absorption_at_10_per_μm_eV": 1.68, "direct_absorption_at_589_nm_per_μm": 28, "efficiency_of_an_ideal_solar_cell_0.5_μm_thick_by_direct_absorption_percent": 10.1}, "ground_state": {"method": "r²SCAN+rVV10", "program": "dft", "energy_above_hull_meV_per_atom": 16, "magnetic_order": "ferromagnetic"}, "notes_on_the_results": {"notes": ["Spin–orbit coupling takes much of r²SCAN+rVV10's gap, so this spectrum, which lacks it, may be far from the real one.", "Every transition is moved up by 0.38 eV, which makes the least direct gap 1.32 eV, as in HSE06. The band gap in HSE06 is 0.62 eV, and without phonons nothing is absorbed between the two.", "The transition across r²SCAN+rVV10's least direct gap, at a point near k = (0.67, 0, 0), is forbidden or nearly so: its Kane energy 2|p|²/m is under 0.01 eV. The first transition at that point whose mean Kane energy is 1 eV or more lies 0.30 eV higher.", "Up to 8 eV, the mean ε₂, smoothed, has peaks of 10 at 2.2 eV and 10 at 4.2 eV.", "Light of 589 nm lies above the direct gap, so the index there is the real part of a complex one, which we haven't tested and which can change fast with the wavelength. The index doesn't rise from 656 nm to 486, where it is 4.07 and 3.25, so it has no Abbe number.", "Sunlight (AM1.5G) offers 61.5 mA/cm² above the band gap of 0.62 eV, of which a film 500 nm thick on a mirror, with no reflection at its front, absorbs 32.8 by direct transitions. With only the radiative loss of a perfect absorber with that gap, a film's efficiency would be 10.1%. With so indirect a gap a real film also absorbs with a phonon's help, as silicon does, and could be far more efficient."]}, "run_times": {"this_property": ["HSE06 single point with band energies (14 atoms, 16 k-points, bands at 4 k-points, spin-polarised): 63 s on 16 vCPUs (AMD EPYC).", "PBEsol+U single point, 6 runs (14 atoms, 2×2×2 k-mesh, spin-polarised): 9 to 12 s each on 4 vCPUs (AMD EPYC), summing to 66 s.", "PBEsol+U search for the lowest filling of the orbitals (14 atoms, 2×2×2 k-mesh, spin-polarised, light settings): 2.0 min on 4 vCPUs (AMD EPYC).", "HSE06 single point with band energies (14 atoms, 16 k-points, bands at 4 k-points, spin-polarised): 2.8 min on 16 vCPUs (AMD EPYC).", "r²SCAN+rVV10 single point with independent-particle optics (14 atoms, 128 k-points, 90 empty bands, spin-polarised): 17 min on 4 vCPUs (AMD EPYC).", "r²SCAN+rVV10 single point with independent-particle optics (14 atoms, 128 k-points, 1 k-point for the optics, 42 empty bands, spin-polarised): 43 s on 16 vCPUs (AMD EPYC).", "Together these used 2.6 vCPU-hours."]}}